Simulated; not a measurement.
{"formula": "CaLa2MoO6", "space_group": "P2_1/c", "property": "dielectric response", "method": {"name": "r²SCAN+U (U = 2.7 eV on Mo) finite displacements for the vibrations and the Born charges, by forces and Berry phases, and HSE06 perturbation theory for the electronic permittivity, at 0 K, in its magnetic order and averaged over that order's domains", "program": "dft", "known_error": "In our tests of this method on magnetic insulators in which HSE06 gave a value, most of them with a U, the electronic permittivity was typically 5% from the measured one (12 crystals, whose mean errors reached 10%), and the static one typically 7% (15, many measured at room temperature, whose mean errors reached 21%), but no tested crystal had a moment on a 4d or 5d metal."}, "notes": ["Perturbation theory here doesn't take r²SCAN with spin, so the electronic permittivity is HSE06's, on the same structure.", "The indices and the reflectance, at normal incidence, hold well below the gap and above the vibrations, and the polarisability is by Clausius and Mossotti's relation. A single permittivity is a mean over directions, and the single index and the reflectance follow from the mean electronic permittivity. The principal indices are listed lowest first, and the birefringence is their spread.", "Tensors have x along a and y in the plane of a and b, and a Born tensor is that of the atom at its site's listed position, with a row for each direction of the field. An element's sites are numbered in the structure's order.", "The listed frequencies are harmonic, at Γ and transverse, with each degenerate set given once. Stability away from Γ wasn't calculated.", "The remaining notes are on the crystal's structure and ground state.", "The gap in r²SCAN+U may be too narrow, but a U on Mo or W can also open a gap in a crystal that is really a metal.", "r²SCAN+U can choose the wrong magnetic order, or give one to a crystal that really has none."], "structure": {"cell": {"a": 5.756, "b": 5.966, "c": 10.032, "beta": 125.34}, "sites": [["Ca", "2a", 0, 0, 0], ["La", "4e", 0.2649, 0.0548, 0.7468], ["Mo", "2d", 0.5, 0, 0.5], ["O", "4e", 0.1531, 0.044, 0.2675], ["O", "4e", 0.2628, 0.6866, 0.0585], ["O", "4e", 0.386, 0.2179, 0.0636]], "relaxed_in": "r²SCAN+U (U = 2.7 eV on Mo)", "starting_structure": "a calculated one from the Alexandria database"}, "values": {"static_permittivity": 24.4, "electronic_permittivity": 4.48, "ionic_permittivity": 19.9, "refractive_index": 2.12, "principal_refractive_indices": [2.093, 2.121, 2.133], "birefringence": 0.04, "reflectance_below_the_gap": 0.128, "electronic_polarisability_Å3_per_formula_unit": 18.0, "static_permittivity_tensor": [[22.3, 0, 3.0], [0, 23.3, 0], [3.0, 0, 27.5]], "electronic_permittivity_tensor": [[4.44, 0, -0.06], [0, 4.55, 0], [-0.06, 0, 4.44]], "born_charges_e": [{"site": "Ca", "mean": 2.69, "tensor": [[2.58, -0.13, 0.2], [0.06, 2.8, 0.08], [-0.06, 0.06, 2.69]]}, {"site": "La", "mean": 4.22, "tensor": [[4.37, -0.24, -0.27], [-0.28, 4.34, 0.14], [0.07, 0.39, 3.96]]}, {"site": "Mo", "mean": 4.55, "tensor": [[4.23, -0.65, 0.42], [-0.97, 4.48, 0.02], [-0.18, 0.28, 4.95]]}, {"site": "O1", "mean": -2.67, "tensor": [[-2.63, -0.3, -0.56], [-0.25, -2.13, 0.25], [-0.53, 0.25, -3.25]]}, {"site": "O2", "mean": -2.53, "tensor": [[-2.85, 0.29, 0.28], [0.24, -2.5, -0.01], [0.34, 0.06, -2.25]]}, {"site": "O3", "mean": -2.65, "tensor": [[-2.3, -0.55, 0.24], [-0.52, -3.36, 0.62], [0.24, 0.72, -2.28]]}], "infrared_active_frequencies_cm-1": [72, 94, 109, 114, 141, 151, 159, 160, 169, 214, 234, 250, 253, 255, 269, 281, 292, 299, 301, 306, 323, 332, 340, 367, 384, 428, 436, 462, 469, 484, 497, 504, 537], "permittivity_that_each_adds": [0.02, 0.27, 0.56, 4.74, 0.01, 1.95, 1.22, 1.88, 1.07, 0.86, 0.11, 0.15, 0.39, 0.53, 0.25, 0.28, 0.09, 0.11, 0.01, 0.74, 0.21, 1.28, 0.6, 0.89, 0.14, 0.01, 0.05, 0.12, 0.49, 0.37, 0.14, 0.3, 0.05], "other_optical_frequencies_cm-1": [94, 99, 104, 111, 120, 148, 177, 200, 216, 235, 281, 285, 328, 339, 376, 383, 388, 439, 481, 520, 522, 588, 663, 664], "highest_polar_longitudinal_frequency_cm-1": 657}, "ground_state": {"method": "r²SCAN+U", "program": "dft", "energy_above_hull_meV_per_atom": 1, "magnetic_order": "antiferromagnetic"}, "notes_on_the_results": {"notes": ["Of the 19.9 that the ions add to the mean permittivity, 4.74 comes from the vibration at 114 cm⁻¹ (kinetic energy 44% O, 38% La and 12% Mo), 1.95 from that at 151 cm⁻¹ (34% Mo, 29% O, 24% La and 14% Ca) and 1.88 from that at 160 cm⁻¹ (43% Mo, 27% O and 22% La). The lowest vibration that adds 0.1 or more is at 94 cm⁻¹ (84% La), and adds 0.27. The polar vibrations' mean frequency, weighted by what each adds and taken over inverse squares, is 160 cm⁻¹.", "The lowest optical vibration's kinetic energy is 66% La, 17% Mo and 17% O, and the highest one's 100% O.", "The structure's symmetry forbids piezoelectricity.", "For comparison, the crystal was relaxed again and calculated wholly in PBEsol, with a U of 4.38 eV on Mo. Its volume there is 2.0% smaller. Its gap on the k-mesh is then 1.73 eV. That gives a mean electronic permittivity of 5.10 and a static one of 25.2, with the lowest vibration at 70 cm⁻¹. That relaxation, and any run in PBEsol with phonons or Berry phases, count in this record's times, but not in its values."]}, "run_times": {"this_property": ["r²SCAN+U finite-difference Γ-point phonons with their ground state (40 atoms, 36 k-points, spin-polarised): 42 min on 16 vCPUs (AMD EPYC).", "r²SCAN+U single point with Berry-phase polarisation, 61 runs (40 atoms, 60 k-points, spin-polarised): 42 s to 2.4 min each on 16 vCPUs, summing to 1.8 h.", "HSE06 single point (40 atoms, 12 k-points, spin-polarised): 26 min on 16 vCPUs (AMD EPYC).", "HSE06 DFPT permittivity and Born charges with their ground state (40 atoms, 12 k-points, further k-points of its own for the field's response, spin-polarised): 11 min on 32 vCPUs (AMD EPYC).", "PBEsol+U single point, 2 runs (40 atoms, 16 k-points, spin-polarised): 43 to 46 s each on 4 vCPUs (AMD EPYC).", "PBEsol+U single point (40 atoms, 84 k-points, spin-polarised): 46 s on 16 vCPUs (AMD EPYC).", "PBEsol+U search for the lowest filling of the orbitals (40 atoms, 4 k-points, spin-polarised, light settings): 4.0 min on 4 vCPUs (AMD EPYC).", "PBEsol+U relaxation (40 atoms, 16 k-points, spin-polarised, 8 steps): 50 s on 16 vCPUs (AMD EPYC).", "PBEsol+U single point with band energies, 2 runs (40 atoms, 84 k-points, spin-polarised): 93 s (bands at 50 k-points) and 2.0 min (bands at 76 k-points) on 16 vCPUs (AMD EPYC).", "PBEsol+U DFPT Γ-point phonons, permittivity and Born charges with their ground state (40 atoms, 36 k-points, further k-points of its own for the field's response, spin-polarised): 11 min on 16 vCPUs (AMD EPYC).", "Together these used 58 vCPU-hours."]}}